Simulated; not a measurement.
{"formula": "Li2BeSiO4", "space_group": "Pc", "property": "refractive index and optical absorption", "method": {"name": "r²SCAN by independent particles, moved to HSE06's gap, without excitons, local fields, phonons or spin–orbit coupling", "program": "dft", "known_error": "In our tests on 54 crystals with direct gaps over 1.2 eV, it missed the refractive index measured below the gap by 3% on average, while Abbe numbers were about a quarter too high, and absorption near the edge was often only half the measured."}, "notes": ["The onsets share the error of HSE06's gap. In our tests on 19 crystals other than halides to which it gave over 6 eV, HSE06 missed the measured gap, mostly an edge of absorption, by 0.65 eV on average, and was usually too narrow.", "The remaining notes are on the crystal's structure and ground state.", "The gap in r²SCAN is typically 20 to 30% too narrow, by our tests."], "structure": {"cell": {"a": 4.691, "b": 4.933, "c": 7.675, "beta": 127.68}, "sites": [["Li", "2a", 0, 0.1649, 0], ["Li", "2a", 0.2525, 0.3243, 0.7523], ["Be", "2a", 0.5118, 0.1792, 0.5012], ["Si", "2a", 0.7609, 0.3209, 0.2501], ["O", "2a", 0.1371, 0.3006, 0.2805], ["O", "2a", 0.4536, 0.1423, 0.0341], ["O", "2a", 0.6398, 0.361, 0.7197], ["O", "2a", 0.8272, 0.1995, 0.4697]], "relaxed_in": "r²SCAN", "starting_structure": "a calculated one from the Materials Project"}, "values": {"refractive_index_at_long_wavelengths": 1.61, "electronic_permittivity": 2.58, "refractive_index_at_589_nm": 1.62, "birefringence_at_long_wavelengths": 0.008, "birefringence_at_589_nm": 0.009, "abbe_number": 86, "onset_of_direct_absorption_at_1_per_μm_eV": 8.59, "onset_above_band_gap_eV": 0.55, "onset_of_direct_absorption_at_10_per_μm_eV": 8.96, "direct_absorption_at_589_nm_per_μm": 0, "efficiency_of_an_ideal_solar_cell_0.5_μm_thick_by_direct_absorption_percent": 0.0}, "measured": ["Measured: refractive index 1.622 (liberite, at 589 nm, least principal value).", "Measured: refractive index 1.638 (liberite, at 589 nm, greatest principal value)."], "ground_state": {"method": "r²SCAN", "program": "dft", "energy_above_hull_meV_per_atom": 0, "magnetic_order": "none"}, "notes_on_the_results": {"notes": ["Every transition is moved up by 1.14 eV, which makes the least direct gap 8.32 eV, as in HSE06. The band gap in HSE06 is 8.04 eV, and without phonons nothing is absorbed between the two.", "The transition across r²SCAN's least direct gap, at Γ, is forbidden or nearly so: its Kane energy 2|p|²/m is under 0.01 eV. The first transition at that point whose mean Kane energy is 1 eV or more lies 0.24 eV higher.", "Some polarisation reaches 1 per μm at 8.55 eV, and at 8.74 eV all of them do, a spread of 0.18 eV. The first polarisation lies along a and the last nearly perpendicular to the ab plane, 86° apart.", "Up to 15 eV, the mean ε₂, smoothed, has a peak of 3.6 at 11.5 eV."]}, "run_times": {"this_property": ["HSE06 single point with band energies (16 atoms, 36 k-points, bands at 6 k-points): 16 s on 16 vCPUs (AMD EPYC).", "r²SCAN single point with independent-particle optics, 2 runs (16 atoms, 120 k-points): 17 s (1 k-point for the optics, 29 empty bands) and 3.5 min (41 empty bands) on 4 vCPUs (AMD EPYC).", "Together these used 20 vCPU-minutes."]}}